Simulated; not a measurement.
{"formula": "Bi2Se3", "space_group": "R-3m", "property": "phonon-limited carrier mobility", "of": {"carriers": "holes"}, "method": {"name": "An attempt at the iterated Boltzmann equation with all phonons and electron–phonon matrix elements in PBEsol at the structure given, dipoles and quadrupoles included, on bands that our own script fitted to HSE06's, with spin–orbit coupling in the bands but not in the permittivities", "program": "ABINIT 10.8.3, and our DFT code for HSE06's bands"}, "notes": ["The phonon that bends the layers is hard to interpolate, and our own script may have corrected it, which moved that phonon by 15 to 27% in two tests.", "Spin–orbit coupling, which the permittivities lack, can bring the bands' edges up to about 1 eV closer with so heavy an element, so the electronic permittivity may be too low.", "The remaining notes are on the crystal's structure and ground state.", "Without spin–orbit coupling, the gap in r²SCAN+rVV10 of a compound of Pb, Bi or Po can be far wider than the real one, as it is in PbTe and Bi₂Te₃.", "With spin–orbit coupling a gap in r²SCAN+rVV10 is usually too narrow, so it needn't be nearer the real one than the gap without."], "caution": "Some of these results are doubtful; see the notes after them.", "structure": {"cell": {"a": 4.144, "c": 29.347}, "sites": [["Bi", "6c", 0, 0, 0.3992], ["Se", "3a", 0, 0, 0], ["Se", "6c", 0, 0, 0.2145]], "relaxed_in": "r²SCAN+rVV10", "starting_structure": "a measured one from the Crystallography Open Database"}, "values": {"drift_mobility_300K_cm2_per_V_s": null}, "measured": ["The measured static permittivity is 113, in the basal plane, at 15 K, from far-infrared reflectivity, on a single crystal (Richter et al., Physica Status Solidi B, 1977).", "The measured electronic permittivity is 29, in the basal plane (quoted by Richter et al., Physica Status Solidi B, 1977).", "A static permittivity can change greatly with temperature where a phonon is soft."], "ground_state": {"method": "r²SCAN+rVV10", "program": "our DFT code", "energy_above_hull_meV_per_atom": 0, "magnetic_order": "none"}, "notes_on_the_results": {"notes": ["No value is given, since our fit of PBEsol's bands to HSE06's misses some of HSE06's levels near the edge by too much. The valleys that are named are PBEsol's, so their places and number may be wrong, above all if it inverts the bands.", "The run's numbers follow all the same, and may be far off. Its mobility at 300 K came out at 930 cm²/(V s) as a mean over directions, with 1,000 in the basal plane and 710 along c.", "Of the holes, 91% lie in six valleys near k = (0, 0.09, 1.08) in the cell's reciprocal vectors and 9% in six valleys near k = (0.19, 0, 1.31) in the cell's reciprocal vectors (37 meV further from the gap). HSE06 can misplace one valley against another by 0.1 eV, which could change the mobility severalfold. The valleys' places and number are PBEsol's.", "Averaged over the holes at 300 K, their conductivity mass is 0.35 mₑ as a mean over directions and their density-of-states mass, for all the valleys together, 1.12 mₑ. The mobility and that conductivity mass imply that they lose their momentum every 180 fs.", "With PBEsol's gap widened by 0.13 eV, and without spin–orbit coupling, the electronic permittivity is 18.1 and the static one 52.7 as a mean over directions. The difference between their inverses, 0.036, and the polar phonons' energy set how strongly those of long wavelength scatter. The highest phonon has 22 meV. At shorter wavelengths the scattering keeps more of PBEsol's own screening.", "With a third as many wavevectors for the carriers, the mobility is 43% lower, so the value isn't converged."], "on_the_method": {"known_error": "It leaves out defects, dopants, polarons and two-phonon scattering, and our tests, in which ten mobilities came out 0.7 to 3.2 times those measured, had no run that failed a check, as this one did."}}, "run_times": {"this_property": ["ABINIT, PBEsol search for band valleys with its ground state (5 atoms, bands with spin–orbit coupling): 17 min on 32 vCPUs (AMD EPYC).", "ABINIT, PBEsol DFPT electron–phonon coupling with its ground state and iterative Boltzmann mobilities (5 atoms, 4×4×4 q-mesh, k-meshes up to 32×32×32 near the band edge, bands with spin–orbit coupling): 8.8 h on 60 vCPUs (AMD EPYC)."]}}